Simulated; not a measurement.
{"formula": "MgMn2Au4Al", "space_group": "P4/mmm", "property": "orbital make-up of the electronic states", "method": {"name": "r²SCAN, with Löwdin's projections of the states", "program": "our DFT code", "known_error": "In our tests on 61 crystals, our DFT code and VASP agreed within 0.05 eV on a centre and 1 point on a share nine times in ten, but another choice of orbitals often changes a share by 10 to 60% of itself, and typically moves a centre by 0.1 eV, or by 0.3 for an early metal's d and 0.7 for a metal's p."}, "notes": ["Our DFT code projects the states on free atoms' orbitals, made orthogonal by Löwdin's method, and our own script averages over energy, so counts and shares are approximate.", "A shell's centre is the mean energy of the middle 80% of its filled states, over all its element's atoms, and its marks are the means around their 10% and 90% points. Its count includes its share of the bonds, so a formally empty shell has one too.", "Energies are from the Fermi level, and states are counted down to −12 eV, or −17 for Al 3p. A shell may have gaps between its marks, so its centre is a mean and needn't be a level. Weight in a distant band can pull a mark far out, and the centre too.", "Densities of states are of both spins, and are converged to about 5%, except beside narrow peaks and in dips. Those at the Fermi level are averaged over about 0.1 eV, so beside a steep edge they take in its tail.", "These states are calculated without spin–orbit coupling, which would split Au 5d.", "The remaining notes are on the crystal's structure and ground state.", "A non-collinear magnetic order, of which none was calculated, may be lower.", "r²SCAN can give a metal moments that are too large, or that the real one lacks, and can choose the wrong order."], "caution": "Some of these results are doubtful; see the notes after them.", "values": {"filled_shells": {"Mn 3d": {"electrons_per_atom": 5.5, "centre_eV": -3.49, "lower_mark_eV": -5.8, "upper_mark_eV": -1.8}, "Au 5d": {"electrons_per_atom": 9.7, "centre_eV": -5.32, "lower_mark_eV": -6.6, "upper_mark_eV": -3.6}, "Al 3p": {"electrons_per_atom": 2.8, "centre_eV": -4.21, "lower_mark_eV": -7.7, "upper_mark_eV": -0.7}}, "states_at_the_fermi_level_per_eV_per_atom": 0.31, "mean_states_per_eV_per_atom_in_ranges_from_the_fermi_level": {"−1.5 to 0 eV": 0.34, "−0.3 to 0 eV": 0.32, "0 to 0.3 eV": 0.32, "0 to 1.5 eV": 0.38}, "shares_at_the_fermi_level_percent": {"Mn 3d": 30, "Al 3p": 15, "Au 5d": 10, "the rest": 46}, "states_at_the_fermi_level_per_eV_per_atom_of_its_element": {"Mn 3d": 0.36, "Au 5d": 0.06, "Al 3p": 0.36}}, "structure": {"cell": {"a": 4.527, "c": 6.455}, "sites": [["Mg", "1a", 0, 0, 0], ["Mn", "1b", 0, 0, 0.5], ["Mn", "1c", 0.5, 0.5, 0], ["Au", "4i", 0, 0.5, 0.2579], ["Al", "1d", 0.5, 0.5, 0.5]], "relaxed_in": "r²SCAN", "starting_structure": "a calculated one from the Open Quantum Materials Database"}, "ground_state": {"method": "r²SCAN", "program": "our DFT code", "energy_above_hull_meV_per_atom": 23, "magnetic_order": "antiferromagnetic", "kind_of_order_is_decided_in_this_method": false}, "notes_on_the_results": {"notes": ["Within 1.5 eV of the Fermi level the density of states, per eV and atom and averaged over about 0.1 eV, is highest (0.67) at the upper end of that range. Within 1.5 eV of the Fermi level it is lowest (0.28) at +1.05 eV.", "The rest of the states lies in shells that aren't named, such as most elements' outer s, or in no orbital, as between the atoms. At the Fermi level it is so large that the named shells are a poor description. Most metals' empty p shells aren't projected on, so their neighbours' counts and shares take in part of that weight.", "The remaining notes are on the crystal's structure and ground state.", "The magnetic order is undecided, since the lowest states are too close to rank with confidence.", "In its magnetic order, a distortion shifts atoms by up to 0.01 Å, which is averaged out in the structure that is given."]}, "run_times": {"this_property": ["Our DFT code, r²SCAN single point with density of states (16 atoms, 192 k-points, 1,125-point k-mesh for the density of states, spin-polarised): 62 s on 16 vCPUs (AMD EPYC)."]}}